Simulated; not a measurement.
{"formula": "CdMnCl4", "space_group": "R-3m", "property": "relaxed structure and formation energy", "method": {"name": "r²SCAN+U+rVV10 (U = 1.7 eV on Mn)", "program": "dft", "known_error": "On oxides and halides with a U in our tests, it missed measured formation enthalpies by 0.03 eV per atom and volumes by 2% on average. Its competing phases and elements may have used any of our builds. Put on one zero, their energies agreed within 0.13 meV per atom in nine of ten, but about one magnetic run in fifty ended in another state."}, "notes": ["A learned potential took the relaxation's first steps, and DFT finished it. No distortion of lower symmetry was looked for, except any that an order of spins or orbitals brings, so the crystal may be unstable against one.", "The hull is built from a list of measured and predicted phases of these elements, in the same method. Most of those were relaxed by a learned potential and then loosely by DFT, which in a few left the potential's cell as it was.", "The energies of the metals with a U, and of O₂, F₂ and Cl₂, each have a shift that is fitted to measured formation enthalpies.", "A label such as Cl1 counts that element's sites, in the structure's order.", "Through its 6 Cl, Cd shares edges with 6 Cd. Through its 6 Cl, Mn shares edges with 6 Mn.", "The formation energy is relative to hcp Cd, Mn's fitted energy and Cl₂'s fitted energy.", "In our tests on five chlorides and bromides, the gap in r²SCAN with a U was up to 1.5 eV too narrow.", "r²SCAN+U+rVV10 can choose the wrong magnetic order, or give one to a crystal that really has none."], "caution": "Some of these results are doubtful; see the notes after them.", "structure": {"cell": {"a": 3.76, "c": 34.96}, "sites": [["Cd", "3a", 0, 0, 0], ["Mn", "3b", 0, 0, 0.5], ["Cl", "6c", 0, 0, 0.2055], ["Cl", "6c", 0, 0, 0.3755]], "relaxed_in": "r²SCAN+U+rVV10 (U = 1.7 eV on Mn)", "before_relaxation": {"source": "a calculated one, made by putting other elements into a structure from the Materials Project or the Crystallography Open Database and relaxing it with the learned potential PET-OMat", "space_group": "R-3m", "cell": {"a": 3.81, "c": 39.712}, "sites": [["Cd", "3a", 0, 0, 0], ["Mn", "3b", 0, 0, 0.5], ["Cl", "6c", 0, 0, 0.2005], ["Cl", "6c", 0, 0, 0.3709]]}}, "values": {"formation_energy_eV_per_atom": -1.491, "energy_above_hull_meV_per_atom": 4, "band_gap_eV": 3.69, "gap_is_direct": true, "least_direct_gap_eV": 3.69, "density_g_per_cm3": 3.6, "volume_Å3_per_atom": 23.78, "magnetic_order": "ferromagnetic", "kind_of_order_is_decided_in_this_method": false, "net_moment_μB_per_formula_unit": 5.0, "dimensions_of_bonding": 2, "is_polar": false, "nearest_neighbours_Å": {"Mn–Cl": 2.56, "Cd–Cl": 2.62}, "neighbours": {"Cd": "6 Cl at 2.62 Å [CdCl₆ octahedron]", "Mn": "6 Cl at 2.56 Å [MnCl₆ octahedron, angles 86 to 94°]", "Cl1": "3 Mn at 2.56 Å", "Cl2": "3 Cd at 2.62 Å"}, "shortest_distances_of_other_pairs_Å": {"Cd–Cd": 3.76, "Mn–Mn": 3.76}, "lowest_mixture_of_other_formulas": [{"formula": "CdCl2", "space_group": "R-3m", "share_of_atoms": 0.5, "formation_energy_eV_per_atom": -1.354, "structure_is_from": "the Materials Project"}, {"formula": "MnCl2", "space_group": "R-3m", "share_of_atoms": 0.5, "formation_energy_eV_per_atom": -1.635, "structure_is_from": "the Materials Project"}], "energy_above_that_mixture_meV_per_atom": 4}, "notes_on_the_results": {"notes": ["The strongest bonds, judged by their lengths, form layers, and the shortest contact between those is Cl–Cl at 3.70 Å.", "Another structure of this formula, one from Alexandria in space group P2/m, lies 1 meV per atom above the crystal, which counts as a tie, and has nearly the same volume.", "The magnetic order is undecided, since the lowest states are too close to rank with confidence.", "The gap depends on the order: in r²SCAN+U+rVV10 and on the same k-points, another state, with opposed spins and no net moment, has a gap that is 0.05 eV wider.", "Occupations of the d shells' natural orbitals, out of 1 for each spin, with U = 1.7 eV on Mn: Mn, majority 1.00 × 5 and minority 0.09 × 2, 0.02 × 3.", "The band gap is direct, at Γ. Both edges of the gap belong to the majority spin."]}, "run_times": {"relaxation_and_ground_state": ["r²SCAN+U+rVV10 single point, 10 runs (spin-polarised): from 11 s (6 atoms, 100 k-points, light settings) to 24 s (12 atoms, 50 k-points, light settings) on 4 vCPUs (Intel Xeon), summing to 2.5 min.", "r²SCAN+U+rVV10 single point, 6 runs (spin-polarised, light settings): from 4 s (12 atoms, 64 k-points) to 13 s (12 atoms, 100 k-points) on 16 vCPUs, summing to 47 s.", "r²SCAN+U+rVV10 relaxation, 2 runs (6 atoms, 100 k-points, spin-polarised): 14 s (2 steps) and 24 s (8 steps) on 4 vCPUs (Intel Xeon).", "r²SCAN+U+rVV10 relaxation, 2 runs (spin-polarised, 2 steps): 5 s (6 atoms, 338 k-points) and 11 s (12 atoms, 169 k-points) on 16 vCPUs.", "r²SCAN+U+rVV10 single point with band energies (6 atoms, 338 k-points, bands at 59 k-points, spin-polarised): 7 s on 16 vCPUs (Intel Xeon).", "r²SCAN+U+rVV10 single point with band energies (6 atoms, 338 k-points, bands at 3 k-points, spin-polarised): 22 s on 4 vCPUs (Intel Xeon).", "Together these used 33 vCPU-minutes."]}}